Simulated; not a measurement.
{"property": "core-level binding energies and their shifts (XPS)", "surface": "α-cristobalite SiO₂(101) with 4.9 single silanols per nm²", "species": "What this step leaves on the surface.", "step": "Hydrogen transfer between ligands, on α-cristobalite SiO₂(101) with 4.9 single silanols per nm²: first InMe₃ binds at O–H and loses Me as CH₄; and in this step one grafted Me takes a hydrogen from another and leaves as CH₄", "equation": "O–InMe₂* → O–In(CH₂)* + CH₄", "notation": "A star marks what is bound to the surface. The atoms before a grafted atom count the surface's hydrogens that its ligands have taken, and it may be bonded to more. Me is methyl.", "molecules": ["InMe₃, trimethylindium (TMIn)", "CH₄, methane"], "structure_from": "r²SCAN+rVV10 in our DFT code relaxed it, after a search with a learned potential. In that functional the step's energy is +2.54 eV, where a negative one is downhill. That doesn't show that the step occurs, and the product may have lower forms.", "series": ["Core levels after a step on several surfaces: first InMe₃ binds at X–H and loses Me as CH₄; and in this step one grafted Me takes a hydrogen from another and leaves as CH₄, changing the surface", "Core levels after a step on α-cristobalite SiO₂(101) with 4.9 single silanols per nm²: first MMe₃ binds at O–H and loses Me as CH₄; and in this step one grafted Me takes a hydrogen from another and leaves as CH₄, changing the central atom M", "Core levels after a step on α-cristobalite SiO₂(101) with 4.9 single silanols per nm²: first InL₃ binds at O–H and loses L as HL; and in this step one grafted L takes a hydrogen from another and leaves as HL, changing the ligand L"], "slab": "The slab was cut from the bulk crystal, with two sheets of tetrahedra. Its lowest layers are held at the bulk's places, and their cut bonds are capped with H. Its top was annealed with the learned potential PET-MAD-S 1.6, and r²SCAN+rVV10 then chose among several forms. Here its cell has 64 O, 32 Si, 17 H, In and C in all, on 1.63 nm², which makes 0.61 of the added species per nm².", "definition": "A binding energy is the energy that takes one electron out of that atom's core shell, with the other electrons relaxed and the nuclei held, as in the main line of an X-ray photoelectron spectrum (XPS). It counts from the clean face's vacuum level, with the substrate's own lines held where they are on the clean face, as spectra are aligned in practice. A measured spectrum counts from the sample's Fermi level, and so lies several eV lower, so it's the distances between the lines here, the substrate's included, that compare with one. A shift is this line less the other, so that a positive one is a higher binding energy. Its initial-state part is the change in the depth of the shell's Kohn–Sham level without a hole, and its final-state part is the rest, which is negative where the hole is better screened. Satellites, multiplets and vibrations are left out.", "method": "Plane-wave PAW DFT in VASP 6.6.1, in r²SCAN, HSE06 and PBEsol, all on that one structure, with a cutoff of 450 eV, real-space projectors, Gaussian smearing of 0.05 eV, the Γ point, and the Coulomb kernel cut off across the vacuum. The PAW files are O, Si_GW, H, In_d and C. Each energy is the difference of two self-consistent total energies, with and without the hole (ΔSCF). The hole is spherical and has no spin, and the rest of the core is frozen. The runs have no spin. The electron leaves the slab. Our own classical correction turns the thin slab, with a hole in every cell, into a thick solid with one hole. It treats the hole as a charge in a layered dielectric (after Komsa and Pasquarello, Phys. Rev. Lett. 110, 095505, 2013), whose permittivity is the slab's own answer to a field in r²SCAN. With a hole the bands' fillings are held, with few or no empty bands, so VASP's warnings of too few bands and of their order are expected. The energy is minimised until a step gains under 3 meV, or for at most 16 steps (twice, if those still gain over 30), in PBEsol from the ground state's orbitals, and then in each other functional from the last one's. That aims at the state which grows out of the ground state, though where the hole pulls an empty level down, electrons can drift into it. Charges are Bader's, from critic2, and count the hole's own. They're only a rough guide to a shift, since a hole makes its atom's basin swell, and the border between two atoms of one element moves easily. So a species' gain of Bader electrons overstates what the hole draws from the slab, most of all where its atom is bonded to the surface. A bond here is a distance within about 0.4 Å of the sum of two covalent radii.", "scale": "The calculation gives only differences, so each functional is made to match one measured line of each element, which no shift depends on: In 3d5/2 at 443.9 eV from the Fermi level in indium (as given by the X-Ray Data Booklet), with HSE06 made to match r²SCAN on InMe3 gas instead; C 1s at 290.84 eV in CH4 gas (as given by Wang and Chong, 2025); O 1s at 539.9 eV in H2O gas (as given by Ozaki et al., 2016); Si 2p3/2 at 107.1 eV in SiH4 gas (our estimate from the 107.3 eV that Ozaki et al., 2016 give for Si 2p, which we take for the doublet's centre). ", "known_errors": "Our lab check was on OH, water and small molecules on oxides, half of them on TiO₂. r²SCAN missed 14 measured shifts between two lines of one element in one sample by 0.30 eV on average, or 11% of their mean size (HSE06 by 0.31 eV and PBEsol by 0.29 eV), and by 1.1 at most, and had the right sign in 14 of the 14 of 0.2 eV or more. It missed 4 distances between lines of unlike elements by 0.34 eV on average, or 0.16% (HSE06 by 0.26 eV and PBEsol by 0.53 eV), and by 0.5 at most. That met our own marks. It had no case like this one, with such a species on this sort of substrate, so these values' errors may be larger. The scale of In is set in a metallic crystal, and carries over to other materials less well. On such scales r²SCAN's binding energies of gases were off from measurements by -0.1 to +0.1 eV for Sn, -1.2 to -0.3 eV for Ti, -1.1 to -0.3 eV for Cr, +0.3 to +0.4 eV for Fe and +0.2 to +0.9 eV for Co (at most 0.3%), and no other element was tested. A distance between such a line and another element's has that error too, and shifts between like compounds should be surer. On the molecules by which we chose the PAW files, r²SCAN's shifts differed on average from those of all-electron PySCF, whose whole core relaxes, by 0.04 eV for In (2%; 3 molecules; 0.08 eV in the final-state part alone), 0.05 eV for C (1%; 10 molecules; 0.03 eV in the final-state part alone), 0.03 eV for O (2%; 8 molecules; 0.05 eV in the final-state part alone) and 0.18 eV for Si (7%; 6 molecules; 0.11 eV in the final-state part alone). In tests on a few insulators and semiconductors, a line moved by 0.03 eV on average and 0.16 at most with the holes twice as far apart, at the same coverage (21 holes, in PBEsol); by 0.03 eV on average and 0.10 at most with a thicker slab (9 holes, in PBEsol); by 0.01 eV on average and 0.08 at most with a finer k-mesh (15 holes, in PBEsol); by 0.03 eV on average and 0.13 at most with a cutoff of 600 eV and exact projectors (9 holes, in r²SCAN). Between our thin slabs of one compound, the distance of the substrate's own lines from each other varies by up to about 0.4 eV (0.7 in SrTiO₃). No shift of a surface species from a free molecule was checked against measurements, and such a one also has the error of the face's vacuum level. The lines are for this coverage, and include the field of the species in the other cells. In three PBEsol tests outside metals, a quarter of the coverage moved a line by 0.14 to 0.37 eV, or 14 to 27% of the species' change to the vacuum level. A line also depends on its structure: bonds 0.02 Å shorter moved one molecule's Hf 4f by 0.22 eV.", "doubts_on_the_structure": ["Each line's atom is described by its bonds in the structure that was used."], "substrate": {"about": "Its own lines are of a hole on one atom near the clean slab's middle, which is only 4 Å under its outermost atoms, moved by their initial-state shifts to the mean of that element's atoms there.", "binding_energy_eV": {"Si 2p3/2": {"r²SCAN": 108.64, "HSE06": 108.69, "PBEsol": 108.4}, "O 1s": {"r²SCAN": 537.97, "HSE06": 537.95, "PBEsol": 537.94}}, "electronic_permittivity_in_the_slab's_middle_in_r²SCAN": 2.2, "change_of_the_vacuum_level_from_the_clean_face's_in_r²SCAN_eV": 0.15}, "lines": [{"line": "In 3d5/2", "atom": "In1", "which_is": "In in CH2In, bonded to C, and to 2 O of the surface", "atoms_like_it_with_itself": 1, "bond_lengths_ang": {"C": [2.03], "surface O": [2.03, 2.43]}, "height_over_the_clean_face's_outermost_heavy_atom_ang": 0.9, "binding_energy_eV": {"r²SCAN": 450.94, "HSE06": 450.99, "PBEsol": 450.89}, "shifts": [{"from": "free InMe3's In bonded to 3 C", "eV": {"r²SCAN": 0.44, "HSE06": 0.49, "PBEsol": 0.39}, "initial-state_part_in_r²SCAN_eV": 1.12, "final-state_part_in_r²SCAN_eV": -0.68}], "in_r²SCAN": {"bader_charge_without_and_with_the_hole_e": [1.23, 1.67], "species'_gain_of_bader_electrons_with_the_hole": 0.25, "correction_for_the_hole's_images_already_included_eV": 2.18}}, {"line": "C 1s", "atom": "C2", "which_is": "C in CH2In, bonded to 2 H and In", "atoms_like_it_with_itself": 1, "bond_lengths_ang": {"H": [1.09, 1.1], "In": [2.03]}, "height_over_the_clean_face's_outermost_heavy_atom_ang": 2.6, "binding_energy_eV": {"r²SCAN": 288.37, "HSE06": 288.41, "PBEsol": 288.62}, "shifts": [{"from": "free InMe3's C bonded to 3 H and In", "eV": {"r²SCAN": -0.98, "HSE06": -0.97, "PBEsol": -0.86}, "initial-state_part_in_r²SCAN_eV": 0.55, "final-state_part_in_r²SCAN_eV": -1.53}], "in_r²SCAN": {"bader_charge_without_and_with_the_hole_e": [-0.53, -1.12], "species'_gain_of_bader_electrons_with_the_hole": 0.24, "correction_for_the_hole's_images_already_included_eV": 2.21}}, {"line": "O 1s", "atom": "O3", "which_is": "surface O bonded to H and Si, and to In of the species", "atoms_like_it_with_itself": 1, "bond_lengths_ang": {"H": [0.96], "Si": [1.65], "species In": [2.43]}, "height_over_the_clean_face's_outermost_heavy_atom_ang": 0.1, "binding_energy_eV": {"r²SCAN": 539.15, "HSE06": 539.12, "PBEsol": 539.06}, "shifts": [{"from": "the substrate's own line", "eV": {"r²SCAN": 1.18, "HSE06": 1.17, "PBEsol": 1.12}, "initial-state_part_in_r²SCAN_eV": 0.89, "final-state_part_in_r²SCAN_eV": 0.29}], "in_r²SCAN": {"bader_charge_without_and_with_the_hole_e": [-1.48, -0.88], "correction_for_the_hole's_images_already_included_eV": 2.06}}, {"line": "O 1s", "atom": "O4", "which_is": "surface O bonded to Si, and to In of the species", "atoms_like_it_with_itself": 1, "bond_lengths_ang": {"Si": [1.61], "species In": [2.03]}, "height_over_the_clean_face's_outermost_heavy_atom_ang": -0.3, "binding_energy_eV": {"r²SCAN": 536.56, "HSE06": 536.54, "PBEsol": 536.66}, "shifts": [{"from": "the substrate's own line", "eV": {"r²SCAN": -1.41, "HSE06": -1.42, "PBEsol": -1.28}, "initial-state_part_in_r²SCAN_eV": -0.59, "final-state_part_in_r²SCAN_eV": -0.82}], "in_r²SCAN": {"bader_charge_without_and_with_the_hole_e": [-1.46, -0.85], "correction_for_the_hole's_images_already_included_eV": 2.07}}], "agreement_of_the_functionals": {"shifts_whose_sign_they_agree_on": 4, "shifts_whose_sign_they_disagree_on": 0, "their_mean_span": "0.11 eV, or 11% of the shifts' mean size"}, "clean_face's_top_atoms'_binding_energies_in_r²SCAN_eV": ["O bonded to H and Si, 0.3 Å deep: 538.52", "O bonded to 2 Si, 1.3 Å deep: 538.13", "O bonded to 2 Si, 1.9 Å deep: 538.04", "O bonded to 2 Si, 2.9 Å deep: 537.98"], "structure": {"about": "In Å, with z along the outward normal. The atoms with lines are numbered, and the rest of the species and the slab's nearest atoms follow.", "cell_ang": [[12.857, 0.0, 0.0], [-2.052, 12.692, 0.0], [0.0, 0.0, 22.0]], "atoms": ["In1 0.00 0.00 0.00", "C2 1.06 -0.30 1.71", "O3 1.84 1.32 -0.87", "O4 -1.31 0.92 -1.25", "H 0.48 -0.88 2.43", "H 1.95 -0.88 1.42", "H 2.51 1.25 -0.18", "Si -1.64 0.29 -2.69", "Si 2.16 1.98 -2.34", "H 1.81 -2.59 -0.47", "O 0.82 2.79 -2.71", "H -1.59 3.47 -0.78", "O -0.83 -1.12 -2.82", "O -1.12 1.32 -3.84", "O 2.38 0.80 -3.42", "O 3.44 2.96 -2.24", "O -3.19 -0.08 -2.98", "O 2.04 -2.13 -1.29", "Si -0.36 2.75 -3.82", "O -1.96 4.34 -0.92"]}, "run_times": ["the ground state of a slab in VASP, in PBEsol and then r²SCAN and then HSE06, with its answer to a field (115 atoms): 1,089 s on 16 vCPUs (Intel Xeon).", "a core hole of a slab in VASP, in PBEsol and then r²SCAN and then HSE06, 4 runs (115 atoms): 560 to 849 s each on 16 vCPUs (AMD EPYC, Intel Xeon)."]}